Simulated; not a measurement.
{"title": "On SnF₄(001), one Sn atom takes 2 py", "sort": "ligand addition", "process": "A model of a step in thermal atomic layer etching. Materials and reagents are varied systematically, so this pair needn't be a known or workable etch.", "surface": "SnF₄(001). The reacting atom is one of the top Sn atoms, chosen for its low coordination. It starts with 6 F as neighbours, of which 2 F are terminal.", "notation": "Each energy is that of its equation's right side less the left, so it's negative where energy is released. What isn't in square brackets is a gas. py is pyridine.", "series": [{"series": "On fluorides and fluorinated surfaces, a metal atom takes 2 py", "what_changes": "the surface", "here": "SnF₄(001)"}, {"series": "On SnF₄(001), one Sn atom takes 2 of a neutral base", "what_changes": "the ligand", "here": "py"}, {"series": "On SnF₄(001), one Sn atom takes one py after another", "what_changes": "their number", "here": 2}], "method": {"slab": "The slab was cut from the crystal, at r²SCAN+rVV10's lattice, as a stoichiometric and nonpolar one whose ending the learned potential PET-MAD chose. Both its sides were relaxed in r²SCAN+rVV10 before its lowest atoms were held. For this record DFT relaxed all but the 40 held atoms of the slab's 150 (Sn₃₀F₁₂₀), in a periodic cell of 12.84 by 12.84 Å at 90° (1.65 nm²) that is 30 Å high.", "dft": "Plane-wave PAW DFT in our DFT code, with a cutoff of 570 eV (around which the plane waves fade out), the Γ point alone, Gaussian smearing of 0.02 eV and a dipole correction. Each gas is one molecule in a box, at the same cutoff. Structures were converged on r²SCAN+rVV10's own forces, to 0.03 eV/Å unless a doubt says otherwise, by our optimiser, in which a learned potential only chooses the next point. Each energy is then a single point with a search for lower electronic states, magnetic ones included. The values in HSE06-D3(BJ), rev-vdW-DF2, RPBE and ωB97M-V are such single points on r²SCAN+rVV10's structures, and not those methods' own minima or saddles. RPBE has no dispersion term, so can put a state that dispersion binds, as it does a large adsorbed molecule, far too high.", "search": "Each changed surface was searched with the potential PET-MAD-S 1.6, learned from r²SCAN without spin, with D3(BJ) added, in 144 to 480 relaxations from random starts, short hot dynamics, ligands placed anew and hops of anions. Only forms in which every ligand is whole and bonded to the reacting atom, and no other metal atom has moved by over 1.6 Å, were counted. Those counts include a deeper search, from new starts and with more moves of anions, for the surface with 2 py on its Sn atom and the surface without its Sn atom and 4 F. The vacancy was also searched without the limit on moves, which gained 0.1 eV at most. Molecules' shapes and spins were searched with the learned potential OrbMol-v2. DFT relaxed the lowest one or few of each, and its own lowest is given. A lower form may exist.", "crystal": "The bulk crystal is SnF₄ in the space group I4/mmm, relaxed in r²SCAN+rVV10, with a 6×6×7 mesh of k-points."}, "known_errors": ["This sort of step hasn't been checked against measurements on surfaces.", "A search with twice the effort and another seed led DFT to a form of one of the changed surfaces over 0.1 eV lower in 11 of 46 repeated cases (by up to 1.33 eV). Those repeats were made without any deeper search. On halides, slabs with 1.5 to 2.1 times the atoms changed 12 cases' energies by 0.076 eV on average (2.1% of their mean size), and by at most 0.22. VASP, on the same structures and where it found the same total moments, changed 26 cases' energies by 0.035 eV on average (1.3% of their mean size), and by at most 0.18. A finer k-mesh changed 24 cases' energies by 0.007 eV on average (0.2% of their mean size), and by at most 0.08.", "With two or more ligands on the atom, one search alone can miss a far lower form. ", "Molecules and crystals passed our check of the changes between like cases, against measured or tabulated enthalpies, which include the vibrations that these energies lack. r²SCAN+rVV10's mean errors, with their shares of the enthalpies' mean size, were 0.17 eV (5%) for 19 sublimations of halides, 0.10 eV (9%) for 13 gaseous dimers and adducts, 0.31 eV (33%) for 9 gas reactions that each exchange two to four F for Cl (half of it from InF₃ alone) and 0.33 eV (35%) for 4 reactions that form gaseous acetylacetonates. In the first two groups its values mostly lie above the enthalpies. On r²SCAN+rVV10's structures the four shares were 4, 8, 50 and 52% in HSE06-D3(BJ); 11, 10, 39 and 46% in rev-vdW-DF2; 43, 42, 41 and 53% in RPBE; 4, 5, 35 and 24% in ωB97M-V.", "Energies are electronic ones, extrapolated to no smearing, with no zero-point, thermal or entropy terms and no spin–orbit coupling. They hold for this slab and coverage, and the slab's size wasn't varied for this case.", "These are differences between minima. No barrier was calculated, nor any decomposition of the ligands, and each gas is the one written molecule, though some would condense or form larger ones."], "values": [{"quantity": "energy to take up the last ligand", "definition": "[the surface with 1 py on its Sn atom] + pyridine → [the surface with 2 py on its Sn atom]", "eV": {"r²SCAN+rVV10": -0.81, "HSE06-D3(BJ)": -0.66, "rev-vdW-DF2": -0.68, "RPBE": 0.48, "ωB97M-V": -0.77}, "agreement": "The 4 methods with dispersion agree on the sign, and span 0.15 eV, or 19% of r²SCAN+rVV10's value. RPBE, without dispersion, has the opposite sign to r²SCAN+rVV10."}, {"quantity": "energy for the atom to leave with its ligands", "definition": "[the surface with 2 py on its Sn atom] → [the surface without its Sn atom and 4 F] + SnF₄(py)₂", "eV": {"r²SCAN+rVV10": 4.5, "HSE06-D3(BJ)": 3.85, "rev-vdW-DF2": 3.5, "RPBE": 0.68, "ωB97M-V": 4.31}, "agreement": "The 4 methods with dispersion agree on the sign, and span 1.00 eV, or 22% of r²SCAN+rVV10's value. RPBE, without dispersion, has the same sign as r²SCAN+rVV10."}, {"quantity": "energy for the atom to leave as its plain halide", "definition": "[the starting surface] → [the surface without its Sn atom and 4 F] + SnF₄", "eV": {"r²SCAN+rVV10": 4.56, "HSE06-D3(BJ)": 4.04, "rev-vdW-DF2": 3.28, "RPBE": 1.47, "ωB97M-V": 4.3}, "agreement": "The 4 methods with dispersion agree on the sign, and span 1.28 eV, or 28% of r²SCAN+rVV10's value. RPBE, without dispersion, has the same sign as r²SCAN+rVV10."}, {"quantity": "energy of the whole removal from this site", "definition": "[the starting surface] + 2 pyridine → [the surface without its Sn atom and 4 F] + SnF₄(py)₂", "eV": {"r²SCAN+rVV10": 1.79, "HSE06-D3(BJ)": 1.52, "rev-vdW-DF2": 0.85, "RPBE": -0.12, "ωB97M-V": 1.67}, "agreement": "The 4 methods with dispersion agree on the sign, and span 0.94 eV, or 53% of r²SCAN+rVV10's value. RPBE, without dispersion, has the opposite sign to r²SCAN+rVV10."}, {"quantity": "energy of the whole removal from the bulk crystal", "definition": "[one Sn atom's share of the bulk crystal] + 2 pyridine → SnF₄(py)₂", "eV": {"r²SCAN+rVV10": -0.64, "HSE06-D3(BJ)": -0.78, "rev-vdW-DF2": -0.96, "RPBE": -1.29, "ωB97M-V": -0.66}, "agreement": "The 4 methods with dispersion agree on the sign, and span 0.32 eV, or 50% of r²SCAN+rVV10's value. RPBE, without dispersion, has the same sign as r²SCAN+rVV10."}], "notes": ["In the search for the surface with 2 py on its Sn atom, the learned potential met a form 0.23 eV below its own lowest, in which a ligand was no longer bonded to the reacting atom, and which DFT didn't calculate. That form was passed over, so the state may be metastable."], "states": {"about": "All of these are r²SCAN+rVV10's, unless a key names another method. An atom's number is its place in the cell, and a bonded neighbour is any atom within about 1.3 times the sum of the covalent radii. A slab's gap and edges are those of the whole thin slab at its k-points, surface states and underside included, so they aren't the material's own. Where a molecule has no bound empty level, its LUMO is a state of its box. The dipole is the whole cell's, and is positive where its positive end is on top. Numbers differ from state to state. Positions are those of the reacting atom, its ligands and their bonded neighbours, or of the atoms around a vacancy, with the vacuum along +z.", "each": [{"state": "the starting surface", "formula": "Sn₃₀F₁₂₀", "bonded_neighbours_Å": {"Sn13": "F79 1.87, F80 1.89, F78 2.03, F83 2.03, F117 2.03, F92 2.03"}, "bonds_that_tie_it_to_the_surface_Å": {"Sn13": [2.03, 2.03, 2.03, 2.03]}, "bader_charges_e": {"Sn13": 2.87}, "gap_eV": {"r²SCAN+rVV10": 4.47, "HSE06-D3(BJ)": 5.94}, "band_edges_from_the_vacuum_eV": {"r²SCAN+rVV10": {"highest_filled": -11.32, "lowest_empty": -6.85}, "HSE06-D3(BJ)": {"highest_filled": -12.55, "lowest_empty": -6.61}}, "dipole_e_Å": 0.0, "positions_Å": "Sn13 6.42 0.00 15.54; F78 7.06 1.93 15.56; F79 6.42 0.00 17.41; F80 6.42 0.00 13.65; F83 8.35 -0.64 15.56; F92 5.78 -1.93 15.56; F117 4.49 0.64 15.56"}, {"state": "the surface with 1 py on its Sn atom", "formula": "Sn₃₀C₅H₅NF₁₂₀", "other_starts_relaxed_by_dft_lie_higher_by_eV": [0.0, 0.0, 0.0], "bonded_neighbours_Å": {"Sn13": "F80 1.89, F79 2.08, F117 2.09, F92 2.10, F78 2.11, F83 2.17, N151 2.12"}, "bonds_that_tie_it_to_the_surface_Å": {"Sn13": [2.08, 2.09, 2.1, 2.11, 2.17]}, "ligands'_bonds_to_metal_atoms_Å": ["py: N151–Sn13 2.12"], "rise_from_its_starting_place_Å": 0.1, "bader_charges_e": {"Sn13": 2.77, "N151": -1.38, "sum over the ligands": 0.32}, "gap_eV": {"r²SCAN+rVV10": 3.23, "HSE06-D3(BJ)": 3.92}, "dipole_e_Å": 1.62}, {"state": "the surface with 2 py on its Sn atom", "formula": "Sn₃₀C₁₀H₁₀N₂F₁₂₀", "other_starts_relaxed_by_dft_lie_higher_by_eV": [0.05, 0.25], "bonded_neighbours_Å": {"Sn13": "F80 1.90, F92 2.00, F78 2.06, F117 2.20, F79 2.20, N151 2.24, N162 2.25"}, "bonds_that_tie_it_to_the_surface_Å": {"Sn13": [2.0, 2.06, 2.2, 2.2]}, "ligands'_bonds_to_metal_atoms_Å": ["py: N151–Sn13 2.24", "py: N162–Sn13 2.25"], "rise_from_its_starting_place_Å": 0.41, "bader_charges_e": {"Sn13": 2.71, "N151": -1.36, "N162": -1.36, "sum over the ligands": 0.49}, "gap_eV": {"r²SCAN+rVV10": 2.99, "HSE06-D3(BJ)": 3.68}, "band_edges_from_the_vacuum_eV": {"r²SCAN+rVV10": {"highest_filled": -7.34, "lowest_empty": -4.35}, "HSE06-D3(BJ)": {"highest_filled": -7.76, "lowest_empty": -4.09}}, "dipole_e_Å": 2.3, "positions_Å": "Sn13 6.40 -0.15 15.95; F78 7.11 1.79 15.93; F79 8.45 -0.70 15.40; F80 6.41 -0.09 14.05; F92 5.77 -2.05 15.94; F117 4.45 0.72 15.41; N151 5.15 0.30 17.76; C152 5.17 1.52 18.32; C153 4.46 1.79 19.47; C154 3.69 0.79 20.04; C155 3.66 -0.46 19.44; C156 4.41 -0.68 18.30; H157 5.77 2.28 17.83; H158 4.49 2.80 19.87; H159 3.10 0.99 20.93; H160 3.05 -1.27 19.83; H161 4.42 -1.64 17.81; N162 7.65 -0.59 17.76; C163 8.32 0.39 18.38; C164 9.06 0.15 19.53; C165 9.10 -1.14 20.04; C166 8.42 -2.15 19.38; C167 7.70 -1.84 18.24; H168 8.27 1.38 17.95; H169 9.60 0.97 19.98; H170 9.69 -1.35 20.92; H171 8.45 -3.17 19.72; H172 7.15 -2.60 17.71"}, {"state": "pyridine", "formula": "C₅H₅N", "bader_charges_e": {"N1": -1.24}}, {"state": "the surface without its Sn atom and 4 F", "formula": "Sn₂₉F₁₁₆", "other_starts_relaxed_by_dft_lie_higher_by_eV": [0.0, 0.07, 0.16], "bonded_neighbours_Å": {"F82": "Sn4 1.90", "F78": "Sn21 1.90", "F77": "Sn10 1.86", "F79": "Sn20 1.90", "Sn21": "F113 1.88, F78 1.90, F114 1.92, F123 2.08, F112 2.10, F143 2.13", "Sn15": "F92 1.86, F93 1.88, F102 2.00, F124 2.01, F91 2.04", "Sn10": "F77 1.86, F70 1.88, F67 2.00, F68 2.01, F69 2.04", "Sn20": "F105 1.89, F79 1.90, F111 2.02, F75 2.03, F99 2.04, F110 2.04"}, "gap_eV": {"r²SCAN+rVV10": 3.42, "HSE06-D3(BJ)": 4.88}, "dipole_e_Å": 0.05, "positions_Å": "Sn10 7.72 16.62 15.20; Sn15 5.11 9.08 15.18; Sn20 5.14 15.41 11.73; Sn21 2.71 14.12 15.61; F77 7.22 15.30 16.40; F78 4.50 13.52 15.63; F79 5.30 15.49 13.62; F82 8.34 12.18 15.63"}, {"state": "SnF₄(py)₂", "formula": "SnC₁₀H₁₀N₂F₄", "other_starts_relaxed_by_dft_lie_higher_by_eV": [0.08], "bonded_neighbours_Å": {"Sn1": "F5 1.95, F2 1.95, F3 1.95, F4 1.95, N6 2.23, N17 2.23"}, "bader_charges_e": {"Sn1": 2.7, "F2": -0.76, "F3": -0.76, "F4": -0.76, "F5": -0.76, "N6": -1.35, "N17": -1.35}, "homo_lumo_gap_eV": {"r²SCAN+rVV10": 4.85, "HSE06-D3(BJ)": 5.74}, "positions_Å": "Sn1 8.74 12.00 8.89; F2 7.89 10.69 7.73; F3 7.25 11.87 10.14; F4 9.66 13.21 10.12; F5 10.17 12.23 7.59; N6 9.80 10.31 9.88; C7 9.61 9.06 9.45; C8 10.24 7.99 10.05; C9 11.10 8.22 11.11; C10 11.30 9.52 11.55; C11 10.63 10.55 10.91; H12 8.92 8.96 8.62; H13 10.06 6.98 9.68; H14 11.61 7.40 11.60; H15 11.96 9.75 12.38; H16 10.73 11.59 11.19; N17 7.68 13.69 7.91; C18 8.21 14.29 6.84; C19 7.58 15.34 6.20; C20 6.36 15.78 6.70; C21 5.81 15.16 7.81; C22 6.50 14.11 8.40; H23 9.17 13.88 6.51; H24 8.04 15.80 5.34; H25 5.84 16.60 6.22; H26 4.86 15.47 8.23; H27 6.14 13.57 9.26"}, {"state": "SnF₄", "formula": "SnF₄", "bonded_neighbours_Å": {"Sn1": "F5 1.88, F4 1.88, F2 1.88, F3 1.88"}, "bader_charges_e": {"Sn1": 2.72, "F5": -0.68}}]}, "run_times": ["r²SCAN+rVV10 relaxation in our DFT code, with the learned potential PET-MAD choosing the steps, 17 runs (145 to 172 atoms): 55 to 412 s each on 16 vCPUs (AMD EPYC, Intel Xeon).", "r²SCAN+rVV10 single point in our DFT code, with a search for lower electronic states, 17 runs (145 to 172 atoms): 74 to 551 s each on 16 vCPUs (AMD EPYC, AMD EPYC 9755, Intel Xeon).", "search for low forms with the learned potential PET-MAD and D3(BJ), 7 runs (145 to 172 atoms): 1,946 to 8,498 s each on 16 vCPUs (AMD EPYC, Intel Xeon).", "search for low forms with the learned potential PET-MAD and D3(BJ) (150 atoms): 3,029 s on 32 vCPUs (AMD EPYC).", "rev-vdW-DF2 single point in our DFT code, with a search for lower electronic states, 5 runs (145 to 172 atoms): 54 to 204 s each on 16 vCPUs (AMD EPYC, Intel Xeon, Intel Xeon 6975P-C).", "RPBE single point in our DFT code, with a search for lower electronic states, 5 runs (145 to 172 atoms): 41 to 209 s each on 16 vCPUs (AMD EPYC, Intel Xeon, Intel Xeon 6975P-C).", "HSE06-D3(BJ) single point in our DFT code, with a search for lower electronic states, 2 runs (145 to 150 atoms): 19 to 20 s each on one H200.", "ωB97M-V single point in our DFT code, with a search for lower electronic states, 2 runs (145 to 150 atoms): 34 to 40 s each on one H200.", "HSE06-D3(BJ) single point in our DFT code, with a search for lower electronic states, 2 runs (161 to 172 atoms): 24 to 26 s each on one H100.", "ωB97M-V single point in our DFT code, with a search for lower electronic states, 2 runs (161 to 172 atoms): 48 to 49 s each on one H100.", "search for a molecule's low forms with the learned potential OrbMol-v2, 3 runs (5 to 27 atoms): 13 to 130 s each on 8 vCPUs (AMD EPYC, Intel Xeon).", "r²SCAN+rVV10 relaxation of a molecule in our DFT code, with the learned potential OrbMol-v2 choosing the steps, 4 runs (5 to 27 atoms): 15 to 208 s each on 16 vCPUs (AMD EPYC, Intel Xeon).", "r²SCAN+rVV10 single point of a molecule in our DFT code, with a search for lower electronic states, 2 runs (5 to 11 atoms): 35 to 74 s each on 8 vCPUs (AMD EPYC).", "rev-vdW-DF2 single point of a molecule in our DFT code, with a search for lower electronic states, 2 runs (5 to 11 atoms): 20 to 30 s each on 8 vCPUs (AMD EPYC).", "RPBE single point of a molecule in our DFT code, with a search for lower electronic states, 2 runs (5 to 11 atoms): 10 to 16 s each on 8 vCPUs (AMD EPYC).", "HSE06-D3(BJ) single point of a molecule in our DFT code, with a search for lower electronic states (11 atoms): 37 s on 8 vCPUs (AMD EPYC).", "ωB97M-V single point of a molecule in our DFT code, with a search for lower electronic states (11 atoms): 92 s on 8 vCPUs (AMD EPYC).", "r²SCAN+rVV10 single point of a molecule in our DFT code, with a search for lower electronic states, 2 runs (27 atoms): 91 to 187 s each on 16 vCPUs (Intel Xeon).", "rev-vdW-DF2 single point of a molecule in our DFT code, with a search for lower electronic states (27 atoms): 103 s on 16 vCPUs (Intel Xeon).", "RPBE single point of a molecule in our DFT code, with a search for lower electronic states (27 atoms): 51 s on 16 vCPUs (Intel Xeon).", "HSE06-D3(BJ) single point of a molecule in our DFT code, with a search for lower electronic states (27 atoms): 13 s on one H100.", "ωB97M-V single point of a molecule in our DFT code, with a search for lower electronic states (27 atoms): 36 s on one H100.", "HSE06-D3(BJ) single point of a molecule in our DFT code, with a search for lower electronic states (5 atoms): 10 s on one H200.", "ωB97M-V single point of a molecule in our DFT code, with a search for lower electronic states (5 atoms): 13 s on one H200.", "HSE06-D3(BJ) single point in our DFT code, with a search for lower electronic states (145 atoms): 587 s on 16 vCPUs (Intel Xeon 6975P-C).", "ωB97M-V single point in our DFT code, with a search for lower electronic states (145 atoms): 1,337 s on 16 vCPUs (AMD EPYC).", "r²SCAN+rVV10 single point of the bulk crystal in our DFT code, with a search for lower electronic states (5 atoms): 7 s on 16 vCPUs (AMD EPYC).", "rev-vdW-DF2 single point of the bulk crystal in our DFT code, with a search for lower electronic states (5 atoms): 5 s on 16 vCPUs (AMD EPYC).", "RPBE single point of the bulk crystal in our DFT code, with a search for lower electronic states (5 atoms): 6 s on 16 vCPUs (AMD EPYC).", "HSE06-D3(BJ) single point of the bulk crystal in our DFT code, with a search for lower electronic states (5 atoms): 16 s on one H200.", "ωB97M-V single point of the bulk crystal in our DFT code, with a search for lower electronic states (5 atoms): 18 s on one H100."]}